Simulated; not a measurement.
{"material": "amorphous Ni₅₆Ta₂₈P₁₆", "nominal_atomic_percent": {"Ni": 56.0, "P": 16.0, "Ta": 28.0}, "how_its_cells_were_made": "The learned potential PET-MAD-S 1.6 cooled 6 melts of about 100 atoms (starting temperature 2100 to 2600 K) at 23 to 29 K/ps, with its pressure corrected to DFT's, to 45% of their starting temperature, and then to 300 K in a few ps. VASP, in r²SCAN at one k-point, without spin, then relaxed each glass's atoms and volume at 0 K. So fast a quench leaves more disorder than a real glass has, and the composition may really crystallise or unmix.", "cell": "Number 6 of 6. One cell's values scatter about the glass's.", "atoms_in_the_cell": {"Ni": 56, "P": 16, "Ta": 28}, "structure": {"method": "A learned potential's quench, relaxed in r²SCAN by VASP.", "cubic_cell_side_angstrom": 10.833, "positions_angstrom": {"Ni": [[6.71, 10.07, 3.64], [10.63, 9.09, 4.68], [8.98, 7.77, 6.18], [5.8, 3.28, 0.53], [10.82, 4.59, 9.4], [10.35, 6.69, 4.23], [5.43, 4.27, 2.72], [3.21, 3.48, 5.73], [9.05, 2.95, 6.06], [6.81, 2.59, 7.92], [10.27, 4.11, 1.05], [7.28, 3.65, 4.22], [10.7, 8.16, 2.19], [1.41, 3.51, 2.93], [6.57, 7.18, 10.09], [3.62, 7.47, 5.25], [0.75, 3.24, 5.49], [7.77, 6.02, 5.08], [7.81, 8.44, 8.41], [2.13, 1.31, 6.84], [0.21, 6.56, 0.06], [8.53, 10.14, 7.07], [5.0, 4.2, 7.36], [1.76, 5.44, 4.66], [10.76, 9.39, 7.17], [3.85, 8.31, 10.2], [2.33, 10.41, 0.16], [9.89, 5.35, 6.19], [9.13, 2.25, 1.87], [0.09, 2.67, 7.73], [1.98, 9.89, 5.3], [0.09, 1.77, 3.6], [3.07, 8.02, 7.78], [6.44, 4.65, 9.5], [4.18, 10.08, 6.38], [2.96, 5.59, 6.9], [5.37, 8.59, 8.29], [7.76, 4.19, 1.71], [4.97, 1.01, 0.36], [5.81, 7.38, 3.77], [1.73, 6.15, 8.97], [8.7, 4.3, 8.18], [1.73, 7.85, 3.84], [3.61, 6.35, 2.94], [1.69, 3.97, 0.32], [2.83, 1.86, 10.45], [3.4, 0.44, 2.1], [3.62, 2.78, 1.86], [4.83, 2.52, 9.23], [8.27, 2.99, 10.43], [6.08, 8.37, 1.55], [9.35, 6.15, 1.96], [1.25, 10.31, 3.0], [2.92, 6.16, 0.41], [4.96, 2.47, 4.23], [6.23, 10.79, 7.71]], "P": [[9.61, 9.64, 9.03], [10.45, 2.62, 10.14], [5.02, 0.32, 4.52], [8.81, 2.03, 4.0], [3.8, 3.98, 10.71], [4.43, 9.74, 0.92], [2.01, 9.93, 7.41], [6.73, 1.51, 9.96], [7.12, 4.06, 6.35], [7.15, 5.7, 3.04], [0.83, 4.86, 7.3], [8.57, 9.72, 5.0], [7.47, 10.05, 1.62], [0.27, 9.93, 0.89], [4.84, 6.95, 6.91], [3.38, 4.15, 3.59]], "Ta": [[9.08, 0.47, 0.09], [1.08, 5.83, 2.27], [2.34, 8.27, 1.44], [6.46, 9.81, 10.16], [6.42, 8.68, 5.93], [8.26, 7.95, 3.25], [2.52, 1.41, 4.21], [9.93, 6.93, 8.42], [1.2, 8.53, 9.5], [9.88, 4.31, 3.72], [5.41, 5.98, 0.99], [7.09, 6.23, 7.64], [8.91, 8.39, 0.27], [5.15, 5.24, 5.09], [4.67, 1.76, 6.73], [4.29, 5.95, 9.12], [7.26, 1.04, 5.55], [8.85, 1.37, 8.28], [0.77, 0.58, 9.13], [4.02, 9.16, 3.48], [8.52, 5.6, 10.5], [3.81, 10.74, 8.96], [1.03, 7.31, 6.33], [9.5, 10.64, 2.83], [6.65, 1.74, 2.34], [1.0, 1.6, 1.26], [2.6, 3.34, 8.38], [10.6, 0.74, 5.8]]}}, "density": {"method": "The volume that VASP's r²SCAN gave after the learned potential's quench.", "known_error": "Against 31 measured amorphous metals it was 3% high on average, and its root-mean-square error in a change was 9%.", "g_per_cm3": 11.6}, "resistivity": {"method": "Calculated by the Kubo–Greenwood formula, in r²SCAN without spin, by our plane-wave PAW DFT code, at 500 eV on a shifted 3×3×3 mesh. The formula's delta function is broadened to a half-width of 0.1 eV at 1/e of its height. The conductivity is averaged over the axes. The structure is VASP's relaxed one, with no thermal motion, so the temperature enters only by the Fermi function. Spin–orbit coupling, localisation beyond the cell, and a real sample's impurities, voids and surfaces are left out.", "known_error": "It narrowly missed our bar on 93 measured amorphous metals with under 40% of Mn, Fe and Co. It was about 10% low on average, and the root-mean-square error of the logarithm was 26% (32% among films), against 53% for one constant. By a split made afterwards, the 71 that are based on transition metals give 21% against 28%, with 83% of clearly different pairs in the right order, where our bar is 85%. All ten that measure over 300 µΩ cm came out at 0.4 to 0.7 of that. Only one of the 93 held nitrogen, and none was a boride or phosphide of an early transition metal.", "at_300_k_microohm_cm": 200.0, "at_other_broadenings_microohm_cm": {"0.05 eV": 201.0, "0.2 eV": 191.0, "0.4 eV": 181.0}, "notes_on_the_results": {"cautions": ["The ten checked alloys that were calculated at over 200 µΩ cm came out at 0.5 to 1.4 of their measured values, and mostly too low."]}}, "density_of_states": {"method": "Our sums over the same levels, in r²SCAN without spin, by our plane-wave PAW DFT code, each broadened by exp(−x²/s²) with s = 0.15 eV, and counting both spins.", "known_error": "It wasn't checked against measurements. A measured Sommerfeld coefficient is larger than the bare one, by the electrons' coupling to vibrations and spins.", "at_the_fermi_level_per_ev_and_atom": 0.62}, "run_times": ["r²SCAN ground state and Kubo–Greenwood sums in our DFT code (100 atoms): 230 s on 16 vCPUs (AMD EPYC)."]}